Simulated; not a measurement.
{"formula": "BiZrNbO6", "space_group": "P-31c", "property": "Bader charges", "method": {"name": "r²SCAN, with Bader's analysis of the density", "program": "our DFT code", "known_error": "In our tests on over 100 crystals, our DFT code's and VASP's mean charges of an element differed by 0.01 e in the median, and by about 0.3 e at most, in perchlorates, where our DFT code's match a calculation with all the electrons."}, "notes": ["A Bader charge is not an oxidation state: in a salt it's usually smaller, and in an alloy it also counts how the atoms share the space.", "Our own script averages the atoms' charges, and gives any maximum of the density on a bond between two like atoms of a non-metal or metalloid to those atoms.", "The values leave out spin–orbit coupling.", "The remaining notes are on the crystal's structure and ground state.", "With spin–orbit coupling a gap in r²SCAN is usually too narrow, so it needn't be nearer the real one than the gap without."], "values": {"mean_charges_e": {"Bi": 2.1, "Zr": 2.65, "Nb": 2.85, "O": -1.27}, "mean_basin_volumes_Å3": {"Bi": 18.0, "Zr": 10.1, "Nb": 9.0, "O": 14.5}}, "structure": {"cell": {"a": 5.42, "c": 9.764}, "sites": [["Bi", "2b", 0, 0, 0], ["Zr", "2c", "1/3", "2/3", 0.25], ["Nb", "2d", "2/3", "1/3", 0.25], ["O", "12i", 0.0141, 0.3699, 0.6389]], "relaxed_in": "r²SCAN", "starting_structure": "a calculated one from the Alexandria database"}, "ground_state": {"method": "r²SCAN", "program": "our DFT code", "energy_above_hull_meV_per_atom": 77, "magnetic_order": "none"}, "notes_on_the_results": {"notes": ["The remaining notes are on the crystal's structure and ground state.", "Without spin–orbit coupling, a wide gap in r²SCAN of an oxide of Bi is typically within about 10% of the measured edge of absorption."]}, "run_times": {"this_property": ["Our DFT code, r²SCAN single point with Bader charges (18 atoms, 196 k-points): 23 s on 4 vCPUs (AMD EPYC)."]}}